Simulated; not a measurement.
{"formula": "PbSe", "space_group": "Fm-3m", "property": "effective masses", "method": {"name": "r²SCAN+rVV10 without spin–orbit coupling or phonons, as the bare bands' conductivity masses, averaged over each edge's carriers at 300 K", "program": "The DFT code and BoltzTraP2 26.3.1", "known_error": "In our tests on two lead chalcogenides, of whose gaps spin–orbit coupling takes much, masses without it were about four times the measured ones or more."}, "notes": ["The distance to the next band is the least at one k-point, among the states within 0.1 eV of the edge.", "The remaining notes are on the crystal's structure and ground state.", "Without spin–orbit coupling, the gap in r²SCAN+rVV10 of a compound of Pb, Bi or Po can be far wider than the real one, as it is in PbTe and Bi₂Te₃.", "With spin–orbit coupling a gap in r²SCAN+rVV10 is usually too narrow, so it needn't be nearer the real one than the gap without."], "caution": "Some of these results are doubtful; see the notes after them.", "structure": {"cell": {"a": 6.14}, "sites": [["Pb", "4a", 0, 0, 0], ["Se", "4b", 0.5, 0.5, 0.5]], "relaxed_in": "r²SCAN+rVV10", "starting_structure": "a calculated one from the Open Quantum Materials Database"}, "values": {"electron_mass_mₑ": 0.17, "electron_density_of_states_mass_mₑ": 0.39, "effective_density_of_conduction_states_at_300_K_per_cm3": 6.2e+18, "conduction_bottom_at": "L", "distance_to_the_next_conduction_band_eV": 1.28, "hole_mass_mₑ": 0.15, "hole_density_of_states_mass_mₑ": 0.36, "effective_density_of_valence_states_at_300_K_per_cm3": 5.5e+18, "valence_top_at": "L", "distance_to_the_next_valence_band_eV": 1.49}, "measured": ["The measured electron mass is 0.04 ± 0.008 mₑ, the transverse mass, at 4 K (quoted by Egerton, thesis, 1968).", "The measured hole mass is 0.034 ± 0.007 mₑ, the transverse mass, at 4 K (quoted by Egerton, thesis, 1968).", "A mass that is measured cold, with few carriers, is for the band's edge, and in a polar crystal is raised by phonons, unless it has been corrected for that. A light band usually flattens away from its edge, so a mean over warm carriers is somewhat heavier.", "Measured: electron mass 0.3 m_e (NaCl type, 300 K, density-of-states).", "Measured: electron mass 0.07 m_e (300 K).", "Measured: hole mass 0.34 m_e (weighted average).", "Measured: hole mass 0.34 m_e (300 K).", "Measured: hole mass 0.34 m_e (halite)."], "ground_state": {"method": "r²SCAN+rVV10", "program": "dft", "energy_above_hull_meV_per_atom": 0, "magnetic_order": "none"}, "notes_on_the_results": {"notes": ["Spin–orbit coupling, which is left out, takes much of HSE06's gap, so the real masses may be far from these, and even several times lighter.", "Spin–orbit coupling may invert these bands, which would make these masses false.", "The remaining notes are on the crystal's structure and ground state.", "The crystal's relaxation moved far from the starting structure.", "The crystal's relaxation began in space group I4/mmm with 6 atoms in the primitive cell, and ended within 0.03 Å of the higher symmetry of space group Fm-3m.", "An estimate puts this formula's other structure higher. It rests on a stored DFT result in the DFT code's r²SCAN+rVV10."]}, "run_times": {"this_property": ["r²SCAN+rVV10 single point with band energies, 6 runs (2 atoms, 7×7×7 k-mesh): from 5 s (bands at 45 k-points) to 7 s (bands at 123 k-points) on 4 vCPUs (Intel Xeon), summing to 33 s.", "BoltzTraP2, band interpolation and Boltzmann transport (2 atoms, 2 bands, 401 irreducible k-points): 20 s on 4 vCPUs (AMD EPYC).", "Together these used 3.5 vCPU-minutes."]}}